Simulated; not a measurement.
{"formula": "Ca2AuSb", "space_group": "Fm-3m", "property": "self-trapping of a carrier as a small polaron", "of": {"carrier": "electron"}, "method": {"name": "r²SCAN+rVV10 supercell at one k-point, searched from several distortions in PBEsol, with the carrier's self-interaction avoided by taking its energy from an orbital of the distorted, neutral cell and its forces from a run with a twentieth of it", "program": "VASP 6.6.1, with our DFT code for the permittivities", "known_error": "In 34 cases in oxides and halides, of which only three were free holes, it agreed with measurement on whether a carrier traps itself."}, "notes": ["A starting distortion around a single atom was calculated for Ca, and for no other element.", "The values leave out spin–orbit coupling.", "The remaining notes are on the crystal's structure and ground state.", "The ground state's two gaps alone don't show whether spin–orbit coupling has inverted the bands.", "Without spin–orbit coupling, a narrow gap in r²SCAN+rVV10 of a compound of Sb, Te, Hg or Tl can be too wide as well as too narrow.", "With spin–orbit coupling a gap in r²SCAN+rVV10 is usually too narrow, unless the bands are inverted, so it needn't be nearer the real one than the gap without."], "structure": {"cell": {"a": 7.446}, "sites": [["Ca", "8c", 0.25, 0.25, 0.25], ["Au", "4a", 0, 0, 0], ["Sb", "4b", 0.5, 0.5, 0.5]], "relaxed_in": "r²SCAN+rVV10", "starting_structure": "a calculated one from the Open Quantum Materials Database"}, "values": {"trapping_energy_eV": 0.0}, "ground_state": {"method": "r²SCAN+rVV10", "program": "our DFT code", "energy_above_hull_meV_per_atom": 43, "magnetic_order": "none"}, "notes_on_the_results": {"notes": ["The supercell has 48 atoms, and its images lie 10.5 Å apart. In that cell, at one mean-value k-point, away from Γ, VASP relaxed one starting distortion with PBEsol, in which it never bound the electron, and then that one with r²SCAN+rVV10. In r²SCAN+rVV10, at that k-point, the undistorted cell's lowest empty orbital is 58% on Ca, 36% on Au and 6% on Sb, counting only what lies within spheres about the atoms, which would miss much of it if it is s-like.", "No self-trapped electron was found. From the likeliest starting structure it spread too far to count as localised in both functionals, even when the forces that it exerts on the atoms were artificially increased. So the trapping energy is given as 0. A large polaron, wider than the cell, isn't ruled out.", "The remaining notes are on the crystal's structure and ground state.", "Another structure of this formula, one from our own calculations in space group P2_1/m, lies 42 meV per atom below the crystal."]}, "run_times": {"this_property": ["Our DFT code, r²SCAN single point, 2 runs (4 atoms): 5 s (5×5×5 k-mesh) and 6 s (7×7×7 k-mesh) on 4 vCPUs (AMD EPYC).", "Our DFT code, r²SCAN single point with band energies, 4 runs (4 atoms, 6×6×6 k-mesh): from 6 s (bands at 18 k-points) to 7 s (bands at 21 k-points) on 4 vCPUs (AMD EPYC), summing to 26 s.", "Our DFT code, r²SCAN DFPT Γ-point phonons, permittivity and Born charges with their ground state (4 atoms, 7×7×7 k-mesh, 11×11×11 k-mesh for the density and further k-points of its own for the field's response): 2.2 min on 4 vCPUs (Intel Xeon)."]}}